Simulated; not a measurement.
{"film": "amorphous In–Ga–Zn oxide (In:Ga:Zn = 2:1:1)", "defect": "an oxygen vacancy", "method": "Plane-wave PAW DFT in VASP 6.6.1, with the potentials In_d, Ga_d_GW, Zn, O and H, at 450 eV, in a periodic amorphous cell of about 72 metal atoms, made self-consistent at the one k-point (¼, ¼, ¼). Each run begins with a rough one in PBEsol, which in a charged cell gives a BRMIX warning, as it starts from neutral atoms. Every run is a single point at a structure that r²SCAN relaxed in our DFT code, in a cell that a learned potential had quenched. A defect's structure is a minimum from a search about one site. It needn't be the lowest there, nor its charge the stable one. The cell has one defect for about 100 O, and a uniform background cancels any charge. Its O are matched to the perfect film's by the least movement, which also names any vacant site, and a distance from the defect is from the nearest of that site and its H. The O K edge is the absorption of X-rays by one O's 1s electron, in the dipole approximation, as the mean of three polarisations. The cell is made self-consistent, without spin, with a whole 1s electron or half of one taken from that O and from the cell, in the meta-GGA r²SCAN or LAK. With that density held, the empty levels are found at four special k-points. A line's energy is its level, plus the cost in total energy of the whole hole in the same functional, plus one constant for each method, which puts crystalline ZnO's highest peak at 537.6 eV, the median of seven published spectra, which span 1.1 eV. Lines are Gaussians, 1 eV wide at half height, and there are no vibrations or excitations of a second electron. Everything is for 528 to 548 eV. The edge is where the cross-section first reaches 0.25 Mb, the mean energy is weighted by it, and a peak is a maximum that stands out by 3% of the highest. An initial-state shift is the depth of r²SCAN's 1s level with no hole, less the mean in the perfect cell. For that, the levels of the half of the atoms that lie furthest from the defect are aligned with the perfect cell's. The O is the hydroxyl's, or at a vacancy the one within 4 Å whose level the vacancy changes most, up or down. It's compared with the O at the same site of the perfect film. A film's spectrum would be the mean over all its O. The initial-state shifts aren't corrected for the charged defect's periodic images or background. In, Ga and Zn count as bonded to O within 2.65, 2.35 and 2.5 Å, and to H within 2.45, 2.2 and 2.25, and H to O within 1.3.", "film's_making": "The film is modelled by 8 cubic, periodic and stoichiometric cells of 171 atoms, with no surface and no hydrogen of their own. A learned potential cooled each from a melt, at 10 K/ps from 1,900 to 700 K, at no pressure. r²SCAN relaxed the cells to zero pressure, though a cube keeps a shear stress of about 1 GPa, and aged them: it put a vacancy (neutral, and +2) or a proton at each O, or a hydride beside each metal atom, relaxed, undid that and relaxed again, and kept any form that was over 0.04 eV lower with no O–O or metal–metal bond. A wider search can still find lower ones. A sputtered or ALD film isn't made so, and its structure may differ.", "known_errors": "At three sites in r²SCAN with a whole hole, a 3×3×3 mesh in place of the four k-points changed the cross-section by 1% on average, and moved the edge and peaks by at most 0.1 eV, though a faint peak can come or go. No larger cell was tried, and no second code has repeated a spectrum.", "lab_check": "Six measured peaks of crystalline β-Ga₂O₃, In₂O₃ and Mg(OH)₂ were compared with our nearest ones. On the scale that we had fixed beforehand, from the highest peaks of ZnO and MgO, r²SCAN's with a whole hole were 1.0 eV off on average, or 30% of the peaks' spacing, which misses our bar of 15%. That matched different peaks of MgO, so after seeing the spectra we set the scale here on ZnO alone. On it the miss is 0.5 eV (15%) with a whole hole in either functional, which is no fresh test. Half a hole does as well on the oxides, but gives no separate first peak in the hydroxide. The heights weren't checked, and we found no measured spectrum of a film like these or of a defect.", "series": "O K edges: oxygen vacancies in amorphous In–Ga–Zn oxide (In:Ga:Zn = 2:1:1)", "cell": {"name": "cell 6, site 99", "atoms_with_no_defect": "In36 Ga18 Zn18 O99", "side_Å": 13.0, "film's_density_g/cm³": 6.1}, "charge": "+2", "metals_about_the_vacant_site_in_the_perfect_film": "In2Ga", "atoms_within_4_Å_of_the_defect_or_described_below,_by_their_numbers_in_this_cell,_xyz_in_Å": "the vacant site: 0.00 0.00 0.00; In 8: -1.13 -1.41 -1.24; O 153: -2.55 0.11 -1.27; O 117: -0.31 -0.06 -2.85; Ga 36: -2.37 1.59 -0.24; O 124: 0.83 -2.30 -1.58; O 144: -2.09 1.56 1.56; O 122: -1.05 2.79 -0.88; Zn 58: 0.40 3.13 0.37; O 155: -1.26 -1.46 2.81; In 33: 3.29 0.77 -0.51; O 163: 3.16 -1.33 -0.10; O 95: 2.42 0.69 -2.34; O 94: 2.17 2.72 -0.22; O 105: -2.34 -2.68 -0.08; Ga 51: 2.24 -3.00 -0.28; O 160: 1.94 -1.39 2.92; In 21: 1.68 -1.05 -3.24; Ga 47: -0.73 1.62 -3.45", "O": "atom 153", "is": "the most changed O within 4 Å", "neighbours_(and_how_many_O_each_metal_has)": "Ga at 1.82 Å (4 O), Zn at 1.99 Å (4 O), In at 2.09 Å (5 O)", "from_the_defect_Å": 2.85, "in_the_perfect_film": "Ga at 1.86 Å (4 O), Zn at 1.92 Å (4 O), In at 2.14 Å (6 O)", "moved_from_there_Å": 0.2, "initial-state_shift_in_r²SCAN_eV": 0.22, "of_which_the_change_from_the_perfect_film_eV": 0.35, "absorption_in_the_perfect_film": {"cross-section_in_Mb_at_every_0.5_eV_from_528_eV": {"r²SCAN, whole hole": "0.00 0.00 0.00 0.00 0.00 0.01 0.04 0.11 0.27 0.55 0.79 0.88 0.80 0.70 0.72 0.88 0.91 0.75 0.77 0.93 0.89 0.75 0.66 0.60 0.51 0.45 0.46 0.46 0.40 0.38 0.39 0.35 0.34 0.33 0.33 0.35 0.33 0.31 0.30 0.32 0.35", "r²SCAN, half a hole": "0.00 0.00 0.00 0.00 0.01 0.04 0.08 0.17 0.32 0.52 0.69 0.75 0.69 0.66 0.78 0.95 0.91 0.85 1.00 1.09 1.05 0.98 0.92 0.79 0.67 0.66 0.66 0.57 0.52 0.51 0.45 0.41 0.40 0.41 0.43 0.40 0.37 0.35 0.36 0.38 0.38", "LAK, whole hole": "0.00 0.00 0.00 0.00 0.00 0.01 0.04 0.13 0.31 0.58 0.78 0.85 0.78 0.69 0.72 0.86 0.88 0.74 0.75 0.90 0.85 0.71 0.63 0.60 0.51 0.43 0.44 0.45 0.40 0.38 0.38 0.34 0.33 0.32 0.32 0.34 0.32 0.30 0.30 0.32 0.34"}, "peaks_in_eV_(and_Mb)": {"r²SCAN, whole hole": "533.5 (0.88), 535.8 (0.93), 537.6 (0.94)", "r²SCAN, half a hole": "533.4 (0.75), 535.6 (0.96), 537.5 (1.09)", "LAK, whole hole": "533.4 (0.85), 535.8 (0.90), 537.6 (0.91)"}, "edge_eV": {"r²SCAN, whole hole": 531.94, "r²SCAN, half a hole": 531.79, "LAK, whole hole": 531.87}, "mean_energy_eV": {"r²SCAN, whole hole": 538.46, "r²SCAN, half a hole": 538.78, "LAK, whole hole": 538.43}}, "absorption_with_the_defect": {"cross-section_in_Mb_at_every_0.5_eV_from_528_eV": {"r²SCAN, whole hole": "0.00 0.00 0.00 0.00 0.01 0.05 0.17 0.27 0.37 0.52 0.56 0.60 0.64 0.65 0.76 0.97 1.04 0.80 0.68 0.82 0.92 0.86 0.74 0.59 0.47 0.40 0.38 0.42 0.44 0.43 0.40 0.40 0.39 0.36 0.33 0.31 0.29 0.29 0.32 0.33 0.33", "r²SCAN, half a hole": "0.00 0.00 0.00 0.00 0.02 0.08 0.21 0.35 0.47 0.49 0.49 0.52 0.52 0.57 0.73 1.04 1.11 0.89 0.85 0.99 1.09 1.09 1.00 0.82 0.62 0.52 0.54 0.57 0.55 0.51 0.50 0.50 0.47 0.43 0.39 0.35 0.34 0.36 0.36 0.35 0.36", "LAK, whole hole": "0.00 0.00 0.00 0.00 0.02 0.11 0.22 0.27 0.36 0.48 0.51 0.56 0.62 0.67 0.79 0.98 1.00 0.76 0.67 0.79 0.87 0.82 0.70 0.57 0.46 0.39 0.37 0.41 0.43 0.42 0.40 0.40 0.38 0.34 0.33 0.32 0.29 0.28 0.31 0.32 0.33"}, "peaks_in_eV_(and_Mb)": {"r²SCAN, whole hole": "535.8 (1.06), 538.0 (0.92), 542.0 (0.44)", "r²SCAN, half a hole": "535.8 (1.14), 538.2 (1.10), 541.6 (0.58)", "LAK, whole hole": "535.8 (1.04), 538.0 (0.87), 542.0 (0.43)"}, "edge_eV": {"r²SCAN, whole hole": 531.38, "r²SCAN, half a hole": 531.13, "LAK, whole hole": 531.33}, "mean_energy_eV": {"r²SCAN, whole hole": 538.47, "r²SCAN, half a hole": 538.73, "LAK, whole hole": 538.43}}, "change_from_the_perfect_film_eV": {"edge": {"r²SCAN, whole hole": -0.57, "r²SCAN, half a hole": -0.66, "LAK, whole hole": -0.54}, "mean energy": {"r²SCAN, whole hole": 0.01, "r²SCAN, half a hole": -0.05, "LAK, whole hole": 0.0}}, "run_times": ["r²SCAN ground state, with core levels and field gradients, in VASP, 2 runs (170 to 171 atoms): 585 to 719 s each on 16 vCPUs (AMD EPYC).", "r²SCAN single point with a core hole, and its absorption at that density, in VASP, 2 runs (170 to 171 atoms): 2,867 to 5,366 s each on 16 vCPUs (AMD EPYC).", "r²SCAN single point with half a core hole, and its absorption at that density, in VASP, 2 runs (170 to 171 atoms): 2,064 to 2,118 s each on 16 vCPUs (AMD EPYC).", "LAK single point with a core hole, and its absorption at that density, in VASP, 2 runs (170 to 171 atoms): 2,485 to 2,623 s each on 16 vCPUs (AMD EPYC, Intel Xeon).", "LAK ground state, with core levels and field gradients, in VASP, 2 runs (170 to 171 atoms): 664 to 668 s each on 16 vCPUs (AMD EPYC, Intel Xeon)."]}